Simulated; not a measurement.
{"series": "Wet etching of SiH₂(SiH₃)–SiH₃, with 1 further water molecule", "what_changes": "the etchant", "about": "These values are gathered from the members' own records, and the series may have further members that aren't given here. A pair of members is compared in the methods that have both. The methods disagree on it if two put it in opposite orders, each by more than any stated margin, and it's otherwise too close to tell if one is within that margin. Signs are counted likewise. A percentage is null where the mean size is within the margin. Agreement between methods doesn't show that they're right.", "quantities": [{"quantity": "the free-energy barrier at 25 °C, in kJ/mol, as the largest rise from the separate reactants, their complex or an intermediate", "methods_and_checks": ["Each cluster is a free molecule, whose name gives the bond that breaks after a dash, or as atoms 1 and 2 of its SMILES, and one step's rate isn't a film's etch rate. The functionals' values are def2-TZVPD single points by PySCF 2.15.1, in SMD water unless another continuum is named, on B3LYP-D4's structures, which a learned potential proposed, and with B3LYP-D4's vibrations. Any CCSD(T) is Psi4 1.11's DLPNO, with MP2's correction to the basis limit and ωB97M-V's solvation. The separate reactants are the cluster alone, and the etchant with its waters, each at 1 mol/L but for water, which is pure. Every method's barrier is along the path whose top is the lowest found by ωB97M-V, though it may start from a minimum beside that path, and every method's highest free energy is on that same path, which needn't be the lowest by the other methods. These calculations missed their check against measurements. ωB97M-V's barriers are 13 kJ/mol (17%) off on average for molecules in water, and order 49 of 53 clearly different pairs rightly, but its differences are about as far off as the measured ones are large. Against films' etch rates it's 27 kJ/mol (30%) off for Si, Ge and their compounds, and 44 (54%) too low for metals' oxides. It orders only 24 of 35 clear pairs of films rightly, and wrongly makes nitride faster than silica in dilute HF, and Ge slower than Si in H₂O₂.", {"for": ["OH⁻", "F⁻", "HF₂⁻", "HO₂⁻, as an oxidant"], "about": "The continuum alone hydrates a small ion too weakly, so with few waters the separate reactants lie too high, by tens of kJ/mol where there are none, and the levels above them are too low. The barrier can still be much higher, with so little water to carry a proton or hydrate the group that leaves."}, {"for": ["OH⁻"], "about": "Water's own path also runs in such a bath, so a barrier above water's doesn't mean that this etchant slows the step."}, {"for": ["H₂O₂, as an oxidant", "HO₂⁻, as an oxidant"], "about": "In our oxidations by peroxides, ωB97M-V is on average 14 kJ/mol (about 12% of the barrier) above CCSD(T) at 100 highest saddles whose O–O is over 1.7 Å, by up to 49, but on average level with it at 292 shorter ones. So a barrier with a long O–O is probably too high, and its choice between two mechanisms with unlike O–O lengths is unreliable."}, {"for": ["H₂O₂, as an oxidant", "HO₂⁻, as an oxidant"], "about": "The products' complex is the lowest oxidised form that was found, which may lie further steps beyond the last saddle."}], "members": [{"member": "water", "note": "Direct.", "ωB97M-V": 158.5, "PBE0-D3(BJ)": 156.1, "r²SCAN-D4": 154.2, "LC-ωPBE-D3(BJ)": 172.7, "CCSD(T)": 172.7, "ωB97M-V in C-PCM": 161.5}, {"member": "OH⁻", "note": "Associative. Its record lists a doubt.", "ωB97M-V": 32.7, "PBE0-D3(BJ)": 37.2, "r²SCAN-D4": 32.4, "LC-ωPBE-D3(BJ)": 38.7, "CCSD(T)": 38.5, "ωB97M-V in C-PCM": 31.0}, {"member": "HF", "note": "Associative. Its record lists a doubt.", "ωB97M-V": 149.2, "PBE0-D3(BJ)": 155.2, "r²SCAN-D4": 149.6, "LC-ωPBE-D3(BJ)": 162.5, "CCSD(T)": 165.9, "ωB97M-V in C-PCM": 176.1}, {"member": "F⁻", "note": "Associative. Its record lists a doubt.", "ωB97M-V": 57.0, "PBE0-D3(BJ)": 70.7, "r²SCAN-D4": 64.6, "LC-ωPBE-D3(BJ)": 83.5, "CCSD(T)": 63.9, "ωB97M-V in C-PCM": 55.0}, {"member": "HF₂⁻", "note": "Associative.", "ωB97M-V": 109.0, "PBE0-D3(BJ)": 115.1, "r²SCAN-D4": 101.7, "LC-ωPBE-D3(BJ)": 125.0, "CCSD(T)": 122.7, "ωB97M-V in C-PCM": 105.7}, {"member": "H₂O₂, as an oxidant", "note": "Oxidation in several steps.", "ωB97M-V": 137.1, "PBE0-D3(BJ)": 139.0, "LC-ωPBE-D3(BJ)": 150.7, "ωB97M-V in C-PCM": 149.4}, {"member": "HO₂⁻, as an oxidant", "note": "Oxidation in several steps.", "ωB97M-V": 36.5, "PBE0-D3(BJ)": 30.6, "r²SCAN-D4": 25.1, "LC-ωPBE-D3(BJ)": 60.7, "CCSD(T)": 31.6, "ωB97M-V in C-PCM": 26.1}]}, {"quantity": "the path's highest free energy above the separate reactants at 25 °C, in kJ/mol", "methods_and_checks": ["Each cluster is a free molecule, whose name gives the bond that breaks after a dash, or as atoms 1 and 2 of its SMILES, and one step's rate isn't a film's etch rate. The functionals' values are def2-TZVPD single points by PySCF 2.15.1, in SMD water unless another continuum is named, on B3LYP-D4's structures, which a learned potential proposed, and with B3LYP-D4's vibrations. Any CCSD(T) is Psi4 1.11's DLPNO, with MP2's correction to the basis limit and ωB97M-V's solvation. The separate reactants are the cluster alone, and the etchant with its waters, each at 1 mol/L but for water, which is pure. Every method's barrier is along the path whose top is the lowest found by ωB97M-V, though it may start from a minimum beside that path, and every method's highest free energy is on that same path, which needn't be the lowest by the other methods. These calculations missed their check against measurements. ωB97M-V's barriers are 13 kJ/mol (17%) off on average for molecules in water, and order 49 of 53 clearly different pairs rightly, but its differences are about as far off as the measured ones are large. Against films' etch rates it's 27 kJ/mol (30%) off for Si, Ge and their compounds, and 44 (54%) too low for metals' oxides. It orders only 24 of 35 clear pairs of films rightly, and wrongly makes nitride faster than silica in dilute HF, and Ge slower than Si in H₂O₂.", {"for": ["OH⁻", "F⁻", "HF₂⁻", "HO₂⁻, as an oxidant"], "about": "The continuum alone hydrates a small ion too weakly, so with few waters the separate reactants lie too high, by tens of kJ/mol where there are none, and the levels above them are too low. The barrier can still be much higher, with so little water to carry a proton or hydrate the group that leaves."}, {"for": ["OH⁻"], "about": "Water's own path also runs in such a bath, so a barrier above water's doesn't mean that this etchant slows the step."}, {"for": ["H₂O₂, as an oxidant", "HO₂⁻, as an oxidant"], "about": "In our oxidations by peroxides, ωB97M-V is on average 14 kJ/mol (about 12% of the barrier) above CCSD(T) at 100 highest saddles whose O–O is over 1.7 Å, by up to 49, but on average level with it at 292 shorter ones. So a barrier with a long O–O is probably too high, and its choice between two mechanisms with unlike O–O lengths is unreliable."}, {"for": ["H₂O₂, as an oxidant", "HO₂⁻, as an oxidant"], "about": "The products' complex is the lowest oxidised form that was found, which may lie further steps beyond the last saddle."}], "members": [{"member": "water", "ωB97M-V": 158.5, "PBE0-D3(BJ)": 156.1, "r²SCAN-D4": 154.2, "LC-ωPBE-D3(BJ)": 172.7, "CCSD(T)": 172.7, "ωB97M-V in C-PCM": 161.5}, {"member": "OH⁻", "ωB97M-V": 32.7, "PBE0-D3(BJ)": 37.2, "r²SCAN-D4": 32.4, "LC-ωPBE-D3(BJ)": 38.7, "CCSD(T)": 38.5, "ωB97M-V in C-PCM": 31.0}, {"member": "HF", "ωB97M-V": 149.2, "PBE0-D3(BJ)": 155.2, "r²SCAN-D4": 149.6, "LC-ωPBE-D3(BJ)": 162.5, "CCSD(T)": 165.9, "ωB97M-V in C-PCM": 176.1}, {"member": "F⁻", "ωB97M-V": 57.0, "PBE0-D3(BJ)": 70.7, "r²SCAN-D4": 64.6, "LC-ωPBE-D3(BJ)": 83.5, "CCSD(T)": 63.9, "ωB97M-V in C-PCM": 55.0}, {"member": "HF₂⁻", "ωB97M-V": 109.0, "PBE0-D3(BJ)": 115.1, "r²SCAN-D4": 101.7, "LC-ωPBE-D3(BJ)": 125.0, "CCSD(T)": 122.7, "ωB97M-V in C-PCM": 105.7}, {"member": "H₂O₂, as an oxidant", "ωB97M-V": 137.1, "PBE0-D3(BJ)": 139.0, "LC-ωPBE-D3(BJ)": 150.7, "ωB97M-V in C-PCM": 149.4}, {"member": "HO₂⁻, as an oxidant", "ωB97M-V": 36.5, "PBE0-D3(BJ)": 30.6, "r²SCAN-D4": 25.1, "LC-ωPBE-D3(BJ)": 60.7, "CCSD(T)": 31.6, "ωB97M-V in C-PCM": 19.3}]}, {"quantity": "the free energy of the whole reaction with the neutral reagent, between separate molecules with no explicit water at 25 °C, in kJ/mol", "methods_and_checks": ["Each cluster is a free molecule, whose name gives the bond that breaks after a dash, or as atoms 1 and 2 of its SMILES, and one step's rate isn't a film's etch rate. The functionals' values are def2-TZVPD single points by PySCF 2.15.1, in SMD water unless another continuum is named, on B3LYP-D4's structures, which a learned potential proposed, and with B3LYP-D4's vibrations. Any CCSD(T) is Psi4 1.11's DLPNO, with MP2's correction to the basis limit and ωB97M-V's solvation. The separate reactants are the cluster alone, and the etchant with its waters, each at 1 mol/L but for water, which is pure.", "Against eight measured equilibria, ωB97M-V's net reactions are 28 kJ/mol (109%) too favourable for the four in which HF replaces a borate's OH, and 6 (47%) off on average for the rest.", {"for": ["HF"], "about": "Against the NBS tables (Wagman et al., J. Phys. Chem. Ref. Data 11, Suppl. 2, 1982), ωB97M-V in SMD hydrates a lone HF 14 kJ/mol (43%) too weakly, and a water 4 kJ/mol (16%) too strongly, which by itself makes the side with HF too high."}], "members": [{"member": "water", "ωB97M-V": -72.9, "PBE0-D3(BJ)": -51.1, "r²SCAN-D4": -63.9, "LC-ωPBE-D3(BJ)": -58.8, "CCSD(T)": -66.5, "ωB97M-V in C-PCM": -77.0}, {"member": "HF", "ωB97M-V": -104.9, "PBE0-D3(BJ)": -81.4, "r²SCAN-D4": -97.3, "LC-ωPBE-D3(BJ)": -89.7, "CCSD(T)": -98.3, "ωB97M-V in C-PCM": -106.2}, {"member": "H₂O₂, as an oxidant", "ωB97M-V": -490.0, "PBE0-D3(BJ)": -463.2, "r²SCAN-D4": -476.5, "LC-ωPBE-D3(BJ)": -479.0, "CCSD(T)": -498.5, "ωB97M-V in C-PCM": -492.0}], "agreement": {"margin": 4.0, "all methods": {"on_each_member's_sign": {"agree": 3, "disagree": 0}, "on_each_pair's_order": {"agree": 3, "disagree": 0}}, "PBE0-D3(BJ) against ωB97M-V": {"on_each_member's_sign": {"agree": 3, "disagree": 0}, "on_each_pair's_order": {"agree": 3, "disagree": 0}, "mean_difference": 24.0, "mean_absolute_difference_as_percent_of_the_mean_size": 10.8, "mean_absolute_difference_in_changes_between_members_as_percent_of_their_mean_size": 1.2}, "r²SCAN-D4 against ωB97M-V": {"on_each_member's_sign": {"agree": 3, "disagree": 0}, "on_each_pair's_order": {"agree": 3, "disagree": 0}, "mean_difference": 10.0, "mean_absolute_difference_as_percent_of_the_mean_size": 4.5, "mean_absolute_difference_in_changes_between_members_as_percent_of_their_mean_size": 1.4}, "LC-ωPBE-D3(BJ) against ωB97M-V": {"on_each_member's_sign": {"agree": 3, "disagree": 0}, "on_each_pair's_order": {"agree": 3, "disagree": 0}, "mean_difference": 13.4, "mean_absolute_difference_as_percent_of_the_mean_size": 6.0, "mean_absolute_difference_in_changes_between_members_as_percent_of_their_mean_size": 1.0}, "CCSD(T) against ωB97M-V": {"on_each_member's_sign": {"agree": 3, "disagree": 0}, "on_each_pair's_order": {"agree": 3, "disagree": 0}, "mean_difference": 1.5, "mean_absolute_difference_as_percent_of_the_mean_size": 3.2, "mean_absolute_difference_in_changes_between_members_as_percent_of_their_mean_size": 3.6}, "ωB97M-V in C-PCM against ωB97M-V": {"on_each_member's_sign": {"agree": 3, "disagree": 0}, "on_each_pair's_order": {"agree": 3, "disagree": 0}, "mean_difference": -2.47, "mean_absolute_difference_as_percent_of_the_mean_size": 1.1, "mean_absolute_difference_in_changes_between_members_as_percent_of_their_mean_size": 0.7}}}]}